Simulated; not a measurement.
{"formula": "BaCa6O(AsO4)4", "space_group": "R-3m", "property": "band gap under pressure", "method": {"name": "r²SCAN, from cells of slightly less and more volume with the shape and atoms relaxed, at 0 K", "program": "dft", "known_error": "In our tests of r²SCAN on nine mostly stiff crystals without moments, the gap's dE/d ln V was on average 1.0 eV from the measured one and its dE/dP 7 meV per GPa, though a soft crystal's error per GPa can be many times that."}, "notes": ["The remaining notes are on the crystal's structure and ground state.", "The gap in r²SCAN is typically 20 to 30% too narrow, by our tests."], "structure": {"cell": {"a": 7.249, "c": 25.952}, "sites": [["Ba", "3a", 0, 0, 0], ["Ca", "18h", 0.1535, 0.8465, 0.4373], ["As", "6c", 0, 0, 0.1343], ["As", "6c", 0, 0, 0.3171], ["O", "3b", 0, 0, 0.5], ["O", "6c", 0, 0, 0.1995], ["O", "6c", 0, 0, 0.383], ["O", "18h", 0.1252, 0.8748, 0.707], ["O", "18h", 0.1277, 0.8723, 0.116]], "relaxed_in": "r²SCAN", "starting_structure": "a guess, made by putting other elements into another crystal's structure, and relaxing or resizing it with learned potentials"}, "values": {"gap_slope_with_pressure_meV_per_GPa": 43.2, "gap_slope_with_log_volume_eV": -3.92, "least_direct_gap_slope_with_log_volume_eV": -3.9, "hydrostatic_bulk_modulus_GPa": 90.7}, "ground_state": {"method": "r²SCAN", "program": "dft", "energy_above_hull_meV_per_atom": 0, "band_gap_eV": 3.5, "magnetic_order": "none"}, "notes_on_the_results": {"notes": ["With 2% less and more volume (steps of 0.02 in ln V), and the shape and atoms relaxed, the pressure changes by +1.90 and −1.73 GPa, which is a bulk modulus of 90.7 GPa. Each 1% of volume changes a by 0.28% and c by 0.44%.", "The r²SCAN gap changes by +77 meV when squeezed and by −79 meV when stretched, so dE/d ln V is −3.92 eV and dE/dP is 43.2 meV per GPa.", "The least direct gap changes by +77 meV when squeezed and by −79 meV when stretched, so its dE/d ln V is −3.90 eV and its dE/dP is 43.0 meV per GPa."]}, "run_times": {"this_property": ["r²SCAN relaxation in a fixed cell, 5 runs (28 atoms, 108 k-points): from 12 s (1 step) to 22 s (5 steps) on 16 vCPUs (AMD EPYC), summing to 85 s.", "r²SCAN single point with band energies, 3 runs (28 atoms, 25 k-points, bands at 14 k-points): 16 to 18 s each on 4 vCPUs (AMD EPYC), summing to 51 s.", "Together these used 26 vCPU-minutes."]}}